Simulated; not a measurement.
{"series": "dissociative adsorption, as the face changes (reaction: Ga(CH₃)₃(g) → Ga(CH₃)₂* + CH₃*; crystal: GaAs; cover of the other sites: none)", "what_changes": "the face", "about": "These values are gathered from the members' own records, and the series may have further members that aren't given here. A pair of members is compared in the methods that have both. The methods disagree on it if two put it in opposite orders, each by more than any stated margin, and it's otherwise too close to tell if one is within that margin. Signs are counted likewise. A percentage is null where the mean size is within the margin. Agreement between methods doesn't show that they're right.", "quantities": [{"quantity": "the barrier from the lowest earlier minimum on the surface to the saddle, in eV", "methods_and_checks": ["Plane-wave PAW DFT on slabs in the DFT code, with no zero-point terms. A learned potential proposed the structures, r²SCAN+rVV10 converged them, and any other method is a single point on those. This sort of step missed our check against measurements. Against 3 measured activation energies of hydrides' and HCl's sticking on Si(001) and Ge(001), with zero-point terms added and the lowest of our mechanisms for each, r²SCAN+rVV10 was off by 0.33 eV on average (98% of their mean size), and too low in each. On the same structures the error was 0.26 eV (77%) in HSE06-D3(BJ), 0.21 eV (62%) in rev-vdW-DF2, 0.19 eV (57%) in RPBE. An apparent activation energy of sticking is only a rough measure of the saddle's energy from the gas. RPBE has no dispersion term, so can put a state that dispersion binds, as it does a large adsorbed molecule, far too high. The methods' agreement is therefore also counted without it."], "members": [{"member": "(001)-c(4×4)α, at the two atoms of one dimer (bare Ga and bare As)", "note": "A path with no barrier was found."}, {"member": "(001)-c(4×4)β, at the two atoms of one dimer (bare As and bare As)", "r²SCAN+rVV10": 1.33, "HSE06-D3(BJ)": 1.36, "rev-vdW-DF2": 1.36, "RPBE": 1.59}, {"member": "(001)-β2(2×4), at the two atoms of one dimer (bare As and bare As)", "note": "Its own record lists a doubt.", "r²SCAN+rVV10": 1.29, "HSE06-D3(BJ)": 1.37, "rev-vdW-DF2": 1.28, "RPBE": 1.41}, {"member": "(110), at two bonded surface atoms (bare Ga and bare As)", "note": "A path with no barrier was found."}, {"member": "(111)A-2×2, at two bonded surface atoms (bare Ga and bare As)", "r²SCAN+rVV10": 0.04, "HSE06-D3(BJ)": 0.08, "rev-vdW-DF2": 0.18, "RPBE": 0.29, "ωB97M-V": 0.14}, {"member": "(111)B-2×2, at two atoms of one trimer (bare As and bare As)", "note": "Its own record lists a doubt. ", "r²SCAN+rVV10": 1.4, "HSE06-D3(BJ)": 1.49, "rev-vdW-DF2": 1.29, "RPBE": 1.23, "ωB97M-V": 1.57}], "agreement": {"margin": 0.03, "all methods but RPBE": {"on_each_member's_sign": {"agree": 4, "disagree": 0}, "on_each_pair's_order": {"agree": 3, "disagree": 1, "too_close_to_tell": 2}}, "all methods": {"on_each_member's_sign": {"agree": 4, "disagree": 0}, "on_each_pair's_order": {"agree": 3, "disagree": 2, "too_close_to_tell": 1}}, "HSE06-D3(BJ) against r²SCAN+rVV10": {"on_each_member's_sign": {"agree": 4, "disagree": 0}, "on_each_pair's_order": {"agree": 5, "disagree": 0, "too_close_to_tell": 1}, "mean_difference": 0.06, "mean_absolute_difference_as_percent_of_the_mean_size": 5.9, "mean_absolute_difference_in_changes_between_members_as_percent_of_their_mean_size": 5.3}, "rev-vdW-DF2 against r²SCAN+rVV10": {"on_each_member's_sign": {"agree": 4, "disagree": 0}, "on_each_pair's_order": {"agree": 4, "disagree": 1, "too_close_to_tell": 1}, "mean_difference": 0.0125, "mean_absolute_difference_as_percent_of_the_mean_size": 7.1, "mean_absolute_difference_in_changes_between_members_as_percent_of_their_mean_size": 19.2}, "ωB97M-V against r²SCAN+rVV10": {"on_each_member's_sign": {"agree": 2, "disagree": 0}, "on_each_pair's_order": {"agree": 1, "disagree": 0}, "mean_difference": 0.135, "mean_absolute_difference_as_percent_of_the_mean_size": 18.8, "mean_absolute_difference_in_changes_between_members_as_percent_of_their_mean_size": 5.1}, "RPBE against r²SCAN+rVV10": {"on_each_member's_sign": {"agree": 4, "disagree": 0}, "on_each_pair's_order": {"agree": 4, "disagree": 2}, "mean_difference": 0.115, "mean_absolute_difference_as_percent_of_the_mean_size": 19.7, "mean_absolute_difference_in_changes_between_members_as_percent_of_their_mean_size": 34.5}}}, {"quantity": "the largest rise on the whole way from the reactants to the products, any desorption included, in eV", "methods_and_checks": ["Plane-wave PAW DFT on slabs in the DFT code, with no zero-point terms. A learned potential proposed the structures, r²SCAN+rVV10 converged them, and any other method is a single point on those. This sort of step missed our check against measurements. Against 3 measured activation energies of hydrides' and HCl's sticking on Si(001) and Ge(001), with zero-point terms added and the lowest of our mechanisms for each, r²SCAN+rVV10 was off by 0.33 eV on average (98% of their mean size), and too low in each. On the same structures the error was 0.26 eV (77%) in HSE06-D3(BJ), 0.21 eV (62%) in rev-vdW-DF2, 0.19 eV (57%) in RPBE. An apparent activation energy of sticking is only a rough measure of the saddle's energy from the gas. RPBE has no dispersion term, so can put a state that dispersion binds, as it does a large adsorbed molecule, far too high. The methods' agreement is therefore also counted without it."], "members": [{"member": "(001)-c(4×4)α, at the two atoms of one dimer (bare Ga and bare As)", "note": "A path with no barrier was found. The rise from the adsorbed complex is unknown."}, {"member": "(001)-c(4×4)β, at the two atoms of one dimer (bare As and bare As)", "r²SCAN+rVV10": 1.33, "HSE06-D3(BJ)": 1.36, "rev-vdW-DF2": 1.36, "RPBE": 1.8}, {"member": "(001)-β2(2×4), at the two atoms of one dimer (bare As and bare As)", "note": "Its own record lists a doubt.", "r²SCAN+rVV10": 1.29, "HSE06-D3(BJ)": 1.37, "rev-vdW-DF2": 1.28, "RPBE": 1.6}, {"member": "(110), at two bonded surface atoms (bare Ga and bare As)", "note": "A path with no barrier was found. The rise from the adsorbed complex is unknown."}, {"member": "(111)A-2×2, at two bonded surface atoms (bare Ga and bare As)", "r²SCAN+rVV10": 0.04, "HSE06-D3(BJ)": 0.08, "rev-vdW-DF2": 0.18, "RPBE": 0.57, "ωB97M-V": 0.14}, {"member": "(111)B-2×2, at two atoms of one trimer (bare As and bare As)", "note": "Its own record lists a doubt. ", "r²SCAN+rVV10": 1.4, "HSE06-D3(BJ)": 1.49, "rev-vdW-DF2": 1.29, "RPBE": 1.5, "ωB97M-V": 1.57}], "agreement": {"margin": 0.03, "all methods but RPBE": {"on_each_member's_sign": {"agree": 4, "disagree": 0}, "on_each_pair's_order": {"agree": 3, "disagree": 1, "too_close_to_tell": 2}}, "all methods": {"on_each_member's_sign": {"agree": 4, "disagree": 0}, "on_each_pair's_order": {"agree": 3, "disagree": 2, "too_close_to_tell": 1}}, "HSE06-D3(BJ) against r²SCAN+rVV10": {"on_each_member's_sign": {"agree": 4, "disagree": 0}, "on_each_pair's_order": {"agree": 5, "disagree": 0, "too_close_to_tell": 1}, "mean_difference": 0.06, "mean_absolute_difference_as_percent_of_the_mean_size": 5.9, "mean_absolute_difference_in_changes_between_members_as_percent_of_their_mean_size": 5.3}, "rev-vdW-DF2 against r²SCAN+rVV10": {"on_each_member's_sign": {"agree": 4, "disagree": 0}, "on_each_pair's_order": {"agree": 4, "disagree": 1, "too_close_to_tell": 1}, "mean_difference": 0.0125, "mean_absolute_difference_as_percent_of_the_mean_size": 7.1, "mean_absolute_difference_in_changes_between_members_as_percent_of_their_mean_size": 19.2}, "ωB97M-V against r²SCAN+rVV10": {"on_each_member's_sign": {"agree": 2, "disagree": 0}, "on_each_pair's_order": {"agree": 1, "disagree": 0}, "mean_difference": 0.135, "mean_absolute_difference_as_percent_of_the_mean_size": 18.8, "mean_absolute_difference_in_changes_between_members_as_percent_of_their_mean_size": 5.1}, "RPBE against r²SCAN+rVV10": {"on_each_member's_sign": {"agree": 4, "disagree": 0}, "on_each_pair's_order": {"agree": 4, "disagree": 2}, "mean_difference": 0.353, "mean_absolute_difference_as_percent_of_the_mean_size": 34.7, "mean_absolute_difference_in_changes_between_members_as_percent_of_their_mean_size": 35.2}}}, {"quantity": "the saddle's energy from the gas, in eV", "methods_and_checks": ["Plane-wave PAW DFT on slabs in the DFT code, with no zero-point terms. A learned potential proposed the structures, r²SCAN+rVV10 converged them, and any other method is a single point on those. This sort of step missed our check against measurements. Against 3 measured activation energies of hydrides' and HCl's sticking on Si(001) and Ge(001), with zero-point terms added and the lowest of our mechanisms for each, r²SCAN+rVV10 was off by 0.33 eV on average (98% of their mean size), and too low in each. On the same structures the error was 0.26 eV (77%) in HSE06-D3(BJ), 0.21 eV (62%) in rev-vdW-DF2, 0.19 eV (57%) in RPBE. An apparent activation energy of sticking is only a rough measure of the saddle's energy from the gas. RPBE has no dispersion term, so can put a state that dispersion binds, as it does a large adsorbed molecule, far too high. The methods' agreement is therefore also counted without it."], "members": [{"member": "(001)-c(4×4)α, at the two atoms of one dimer (bare Ga and bare As)", "note": "A path with no barrier was found."}, {"member": "(001)-c(4×4)β, at the two atoms of one dimer (bare As and bare As)", "r²SCAN+rVV10": 0.75, "HSE06-D3(BJ)": 0.62, "rev-vdW-DF2": 0.85, "RPBE": 1.8}, {"member": "(001)-β2(2×4), at the two atoms of one dimer (bare As and bare As)", "note": "Its own record lists a doubt.", "r²SCAN+rVV10": 0.68, "HSE06-D3(BJ)": 0.61, "rev-vdW-DF2": 0.76, "RPBE": 1.6}, {"member": "(110), at two bonded surface atoms (bare Ga and bare As)", "note": "A path with no barrier was found."}, {"member": "(111)A-2×2, at two bonded surface atoms (bare Ga and bare As)", "r²SCAN+rVV10": -0.63, "HSE06-D3(BJ)": -0.74, "rev-vdW-DF2": -0.35, "RPBE": 0.57, "ωB97M-V": -0.58}, {"member": "(111)B-2×2, at two atoms of one trimer (bare As and bare As)", "note": "Its own record lists a doubt. ", "r²SCAN+rVV10": 0.85, "HSE06-D3(BJ)": 0.78, "rev-vdW-DF2": 0.81, "RPBE": 1.5, "ωB97M-V": 1.02}], "agreement": {"margin": 0.03, "all methods but RPBE": {"on_each_member's_sign": {"agree": 4, "disagree": 0}, "on_each_pair's_order": {"agree": 4, "disagree": 1, "too_close_to_tell": 1}}, "all methods": {"on_each_member's_sign": {"agree": 3, "disagree": 1}, "on_each_pair's_order": {"agree": 3, "disagree": 2, "too_close_to_tell": 1}}, "HSE06-D3(BJ) against r²SCAN+rVV10": {"on_each_member's_sign": {"agree": 4, "disagree": 0}, "on_each_pair's_order": {"agree": 5, "disagree": 0, "too_close_to_tell": 1}, "mean_difference": -0.095, "mean_absolute_difference_as_percent_of_the_mean_size": 13.1, "mean_absolute_difference_in_changes_between_members_as_percent_of_their_mean_size": 4.9}, "rev-vdW-DF2 against r²SCAN+rVV10": {"on_each_member's_sign": {"agree": 4, "disagree": 0}, "on_each_pair's_order": {"agree": 5, "disagree": 1}, "mean_difference": 0.105, "mean_absolute_difference_as_percent_of_the_mean_size": 17.2, "mean_absolute_difference_in_changes_between_members_as_percent_of_their_mean_size": 21.7}, "ωB97M-V against r²SCAN+rVV10": {"on_each_member's_sign": {"agree": 2, "disagree": 0}, "on_each_pair's_order": {"agree": 1, "disagree": 0}, "mean_difference": 0.11, "mean_absolute_difference_as_percent_of_the_mean_size": 14.9, "mean_absolute_difference_in_changes_between_members_as_percent_of_their_mean_size": 8.1}, "RPBE against r²SCAN+rVV10": {"on_each_member's_sign": {"agree": 3, "disagree": 1}, "on_each_pair's_order": {"agree": 4, "disagree": 2}, "mean_difference": 0.955, "mean_absolute_difference_as_percent_of_the_mean_size": 131.3, "mean_absolute_difference_in_changes_between_members_as_percent_of_their_mean_size": 39.5}}}, {"quantity": "the adsorption energy, in eV", "methods_and_checks": ["Plane-wave PAW DFT on slabs in the DFT code, with no zero-point terms. A learned potential proposed the structures, r²SCAN+rVV10 converged them, and any other method is a single point on those. This sort of step missed our check against measurements. Against 3 measured activation energies of hydrides' and HCl's sticking on Si(001) and Ge(001), with zero-point terms added and the lowest of our mechanisms for each, r²SCAN+rVV10 was off by 0.33 eV on average (98% of their mean size), and too low in each. On the same structures the error was 0.26 eV (77%) in HSE06-D3(BJ), 0.21 eV (62%) in rev-vdW-DF2, 0.19 eV (57%) in RPBE. An apparent activation energy of sticking is only a rough measure of the saddle's energy from the gas. RPBE has no dispersion term, so can put a state that dispersion binds, as it does a large adsorbed molecule, far too high. The methods' agreement is therefore also counted without it."], "members": [{"member": "(001)-c(4×4)α, at the two atoms of one dimer (bare Ga and bare As)", "r²SCAN+rVV10": -0.55, "HSE06-D3(BJ)": -0.71, "rev-vdW-DF2": -0.47, "RPBE": 0.16}, {"member": "(001)-c(4×4)β, at the two atoms of one dimer (bare As and bare As)", "r²SCAN+rVV10": -0.58, "HSE06-D3(BJ)": -0.74, "rev-vdW-DF2": -0.5, "RPBE": 0.21}, {"member": "(001)-β2(2×4), at the two atoms of one dimer (bare As and bare As)", "note": "Its own record lists a doubt.", "r²SCAN+rVV10": -0.61, "HSE06-D3(BJ)": -0.76, "rev-vdW-DF2": -0.51, "RPBE": 0.2}, {"member": "(110), at two bonded surface atoms (bare Ga and bare As)", "note": "Its own record lists a doubt. A deeper minimum, in which a bond had already parted, isn't counted.", "r²SCAN+rVV10": -0.98, "HSE06-D3(BJ)": -1.14, "rev-vdW-DF2": -0.76, "RPBE": 0.22, "ωB97M-V": -0.97}, {"member": "(111)A-2×2, at two bonded surface atoms (bare Ga and bare As)", "r²SCAN+rVV10": -0.67, "HSE06-D3(BJ)": -0.81, "rev-vdW-DF2": -0.53, "RPBE": 0.28, "ωB97M-V": -0.72}, {"member": "(111)B-2×2, at two atoms of one trimer (bare As and bare As)", "note": "Its own record lists a doubt. ", "r²SCAN+rVV10": -0.55, "HSE06-D3(BJ)": -0.71, "rev-vdW-DF2": -0.47, "RPBE": 0.27, "ωB97M-V": -0.56}], "agreement": {"margin": 0.03, "all methods but RPBE": {"on_each_member's_sign": {"agree": 6, "disagree": 0}, "on_each_pair's_order": {"agree": 9, "disagree": 0, "too_close_to_tell": 6}}, "all methods": {"on_each_member's_sign": {"agree": 0, "disagree": 6}, "on_each_pair's_order": {"agree": 3, "disagree": 5, "too_close_to_tell": 7}}, "HSE06-D3(BJ) against r²SCAN+rVV10": {"on_each_member's_sign": {"agree": 6, "disagree": 0}, "on_each_pair's_order": {"agree": 11, "disagree": 0, "too_close_to_tell": 4}, "mean_difference": -0.155, "mean_absolute_difference_as_percent_of_the_mean_size": 23.6, "mean_absolute_difference_in_changes_between_members_as_percent_of_their_mean_size": 5.1}, "rev-vdW-DF2 against r²SCAN+rVV10": {"on_each_member's_sign": {"agree": 6, "disagree": 0}, "on_each_pair's_order": {"agree": 9, "disagree": 0, "too_close_to_tell": 6}, "mean_difference": 0.117, "mean_absolute_difference_as_percent_of_the_mean_size": 17.8, "mean_absolute_difference_in_changes_between_members_as_percent_of_their_mean_size": 35.4}, "ωB97M-V against r²SCAN+rVV10": {"on_each_member's_sign": {"agree": 3, "disagree": 0}, "on_each_pair's_order": {"agree": 3, "disagree": 0}, "mean_difference": -0.0167, "mean_absolute_difference_as_percent_of_the_mean_size": 3.2, "mean_absolute_difference_in_changes_between_members_as_percent_of_their_mean_size": 14.0}, "RPBE against r²SCAN+rVV10": {"on_each_member's_sign": {"agree": 0, "disagree": 6}, "on_each_pair's_order": {"agree": 3, "disagree": 5, "too_close_to_tell": 7}, "mean_difference": 0.88, "mean_absolute_difference_as_percent_of_the_mean_size": 134.0, "mean_absolute_difference_in_changes_between_members_as_percent_of_their_mean_size": 115.7}}}, {"quantity": "the reaction energy, in eV", "methods_and_checks": ["Plane-wave PAW DFT on slabs in the DFT code, with no zero-point terms. A learned potential proposed the structures, r²SCAN+rVV10 converged them, and any other method is a single point on those. This sort of step missed our check against measurements. Against 3 measured activation energies of hydrides' and HCl's sticking on Si(001) and Ge(001), with zero-point terms added and the lowest of our mechanisms for each, r²SCAN+rVV10 was off by 0.33 eV on average (98% of their mean size), and too low in each. On the same structures the error was 0.26 eV (77%) in HSE06-D3(BJ), 0.21 eV (62%) in rev-vdW-DF2, 0.19 eV (57%) in RPBE. An apparent activation energy of sticking is only a rough measure of the saddle's energy from the gas. RPBE has no dispersion term, so can put a state that dispersion binds, as it does a large adsorbed molecule, far too high. The methods' agreement is therefore also counted without it."], "members": [{"member": "(001)-c(4×4)α, at the two atoms of one dimer (bare Ga and bare As)", "r²SCAN+rVV10": -1.38, "HSE06-D3(BJ)": -1.59, "rev-vdW-DF2": -1.14, "RPBE": -0.35}, {"member": "(001)-c(4×4)β, at the two atoms of one dimer (bare As and bare As)", "r²SCAN+rVV10": -1.14, "HSE06-D3(BJ)": -1.38, "rev-vdW-DF2": -0.85, "RPBE": 0.13}, {"member": "(001)-β2(2×4), at the two atoms of one dimer (bare As and bare As)", "note": "Its own record lists a doubt.", "r²SCAN+rVV10": -1.27, "HSE06-D3(BJ)": -1.46, "rev-vdW-DF2": -1.0, "RPBE": -0.17}, {"member": "(110), at two bonded surface atoms (bare Ga and bare As)", "note": "Its own record lists a doubt. A deeper minimum, in which a bond had already parted, isn't counted.", "r²SCAN+rVV10": -1.41, "HSE06-D3(BJ)": -1.64, "rev-vdW-DF2": -1.14, "RPBE": -0.08, "ωB97M-V": -1.48}, {"member": "(111)A-2×2, at two bonded surface atoms (bare Ga and bare As)", "r²SCAN+rVV10": -1.23, "HSE06-D3(BJ)": -1.41, "rev-vdW-DF2": -0.89, "RPBE": 0.02, "ωB97M-V": -1.19}, {"member": "(111)B-2×2, at two atoms of one trimer (bare As and bare As)", "note": "Its own record lists a doubt. ", "r²SCAN+rVV10": -0.9, "HSE06-D3(BJ)": -1.17, "rev-vdW-DF2": -0.71, "RPBE": 0.22, "ωB97M-V": -0.97}], "agreement": {"margin": 0.03, "all methods but RPBE": {"on_each_member's_sign": {"agree": 6, "disagree": 0}, "on_each_pair's_order": {"agree": 13, "disagree": 0, "too_close_to_tell": 2}}, "all methods": {"on_each_member's_sign": {"agree": 3, "disagree": 2, "too_close_to_tell": 1}, "on_each_pair's_order": {"agree": 12, "disagree": 2, "too_close_to_tell": 1}}, "HSE06-D3(BJ) against r²SCAN+rVV10": {"on_each_member's_sign": {"agree": 6, "disagree": 0}, "on_each_pair's_order": {"agree": 13, "disagree": 0, "too_close_to_tell": 2}, "mean_difference": -0.22, "mean_absolute_difference_as_percent_of_the_mean_size": 18.0, "mean_absolute_difference_in_changes_between_members_as_percent_of_their_mean_size": 18.7}, "rev-vdW-DF2 against r²SCAN+rVV10": {"on_each_member's_sign": {"agree": 6, "disagree": 0}, "on_each_pair's_order": {"agree": 14, "disagree": 0, "too_close_to_tell": 1}, "mean_difference": 0.267, "mean_absolute_difference_as_percent_of_the_mean_size": 21.8, "mean_absolute_difference_in_changes_between_members_as_percent_of_their_mean_size": 27.2}, "ωB97M-V against r²SCAN+rVV10": {"on_each_member's_sign": {"agree": 3, "disagree": 0}, "on_each_pair's_order": {"agree": 3, "disagree": 0}, "mean_difference": -0.0333, "mean_absolute_difference_as_percent_of_the_mean_size": 5.1, "mean_absolute_difference_in_changes_between_members_as_percent_of_their_mean_size": 21.6}, "RPBE against r²SCAN+rVV10": {"on_each_member's_sign": {"agree": 3, "disagree": 2, "too_close_to_tell": 1}, "on_each_pair's_order": {"agree": 13, "disagree": 1, "too_close_to_tell": 1}, "mean_difference": 1.18, "mean_absolute_difference_as_percent_of_the_mean_size": 96.9, "mean_absolute_difference_in_changes_between_members_as_percent_of_their_mean_size": 64.7}}}]}